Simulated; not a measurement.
{"formula": "AgZn8Ga6", "space_group": "R-3", "property": "optical response and colour of a metal", "method": {"name": "r²SCAN", "program": "dft", "known_error": "In our tests on 21 metals, its reflectance near 633 nm missed the measured one by 4 percentage points in the median, but by 19 to 28 in copper, TiN and AuAl₂, and in an earlier test by 38 in VN."}, "notes": ["The spectrum is that of independent particles, without local fields or spin–orbit coupling. The free electrons' damping isn't calculated, but taken as 0.1 eV. The transitions between bands are smeared by 0.1 eV, and their lifetimes, which would smooth peaks and dips, are left out.", "A reflectance is a flat surface's at normal incidence, and the colour is that of its mirror reflection in daylight. They and ε are means over polarisations. The film is free-standing and has that mean ε, and the sunlight is AM1.5G. The sphere is far smaller than the wavelength, and a value for a range is a mean over photon energy.", "The lowest plasmon is taken as the first energy at which ε₁ rises through zero with an ε₂ under 2, or under 5 if that zero is sharp. The strongest peak of energy loss can lie far higher. Over 8 eV ε₁ often grazes zero, so the plasmon can be many eV wide, and another zero could have counted. Its energy hasn't been tested against measurement."], "caution": "The crystal's structure or ground state is in some doubt; see the notes after the results.", "structure": {"cell": {"a": 8.499, "c": 12.132}, "sites": [["Ag", "3a", 0, 0, 0], ["Zn", "6c", 0, 0, 0.2185], ["Zn", "18f", 0.0381, 0.4151, 0.571], ["Ga", "18f", 0.0329, 0.2072, 0.4082]], "relaxed_in": "r²SCAN", "starting_structure": "a calculated one from the Alexandria database"}, "values": {"unscreened_plasma_energy_of_free_electrons_eV": 6.14, "least_unscreened_plasma_energy_over_polarisations_eV": 6.08, "polarisation_of_plasmon_and_onset": "none, as they are those of the mean ε", "lowest_plasmon_eV": 12.83, "interband_onset_eV": null, "reflectance_percent": {"450 nm": 85, "550 nm": 84, "633 nm": 84, "650 nm": 84}, "permittivity_at_633_nm": {"ε1": -41, "ε2": 29}, "interband_ε2": {"0.5 eV": 234, "0.75 eV": 155, "1 eV": 101, "1.25 eV": 77, "1.5 eV": 52, "2 eV": 27, "3 eV": 8.7, "5 eV": 2.0}, "plasmonic_quality_−ε1/ε2_at_633_nm": 1.4, "colour_CIELAB": {"L*": 94, "a*": 0, "b*": 0, "C*": 0}, "sunlight_absorbed_by_an_opaque_piece_percent": 15, "daylight_through_a_10_nm_film_percent": 10, "width_of_hyperbolic_range_eV": 0.0, "absorption_of_a_small_sphere_in_water_um2_per_um3": {"400 to 700 nm": 4.7, "700 to 1350 nm": 1.3}, "mean_interband_ε2_from_800_to_2500_nm": 115}, "ground_state": {"method": "r²SCAN", "program": "dft", "energy_above_hull_meV_per_atom": 134, "magnetic_order": "none"}, "notes_on_the_results": {"notes": ["The free electrons' plasma energy is 6.14 eV (6.1 across c and 6.3 along c). With the transitions between bands, the lowest plasmon lies at 12.83 eV, where the mean ε₁ rises through zero and ε₂, with the free electrons' part, is 0.46.", "The mean ε₂ of the transitions between bands is already over 1 at 0.3 eV, the lowest energy that is looked at, so no onset is given. A clear window, in which it stays under 1 just above the plasmon, is looked for only where the plasmon lies under 5 eV.", "The absorption of a small sphere of it in water has no strong, clear peak between 0.5 and 5 eV, but rises to 75 μm² per μm³ by 5 eV. The sphere's plasmon needs ε₁ near −3.5 and a small ε₂.", "The remaining notes are on the crystal's structure and ground state.", "Started from a learned potential's guess instead, DFT relaxes the crystal into another form, with space group R-3 and 16.49 Å³ per atom, which is 32 meV per atom lower, and which the energy above the hull doesn't count."]}, "run_times": {"this_property": ["r²SCAN single point with independent-particle optics (15 atoms, 250 k-points, 174 bands, k·p interpolation between the k-points): 36 s on 16 vCPUs (AMD EPYC)."]}}